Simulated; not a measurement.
{"formula": "RbOs2O6", "space_group": "Fd-3m", "property": "sound speeds, the Debye temperature, and rough estimates of the thermal conductivity", "method": {"name": "Christoffel's equation for sound, starting from the crystal as relaxed in PBE+D3", "program": "dft", "run_in": "PBE+D3", "by_quantity": ["Debye temperature, longitudinal speed of sound, transverse speed of sound: PBE+D3, from the elastic constants"], "in_general": "The elastic constants, from strained cells in the ground state's own method, give the speeds and the Debye temperature. Cahill's model gives the conductivity of a glass, and Slack's formula a rough one for the crystal, with no scattering calculated and the anharmonicity guessed from Poisson's ratio. In our test on 51 measured crystals, with r²SCAN's elastic constants, Slack's was typically off by a factor of 2.6, either way. The ground state's own program gives the stresses. Our own scripts fit the elastic constants to them, and apply the published formulas."}, "structure": {"origin_choice": 2, "cell": {"a": 10.163}, "sites": [["Rb", "8a", 0.125, 0.125, 0.125], ["Os", "16d", 0.5, 0.5, 0.5], ["O", "48f", 0.4347, 0.125, 0.125]], "relaxed_in": "PBE+D3", "starting_structure": "a measured one from the Crystallography Open Database"}, "values": {"longitudinal_sound_speed_of_a_polycrystal_in_km/s": 5.89, "shear_sound_speed_of_a_polycrystal_in_km/s": 3.44, "Debye_mean_of_the_sound_speeds_in_km/s": 3.81, "highest_sound_speed_in_any_direction_in_km/s": 6.07, "lowest_sound_speed_in_any_direction_in_km/s": 3.12, "acoustic_impedance_of_a_polycrystal_in_MRayl": 41.9, "Debye_temperature_from_the_elastic_constants_in_K": 464, "least_lattice_thermal_conductivity_at_300_K_by_Cahill's_model_in_W/(m_K)": 1.03, "lattice_thermal_conductivity_at_300_K_by_Slack's_formula_in_W/(m_K)": null}, "notes_on_the_results": {"notes": ["Sound, from the elastic constants by the DFT code's PBE+D3: in a polycrystal 5.89 km/s lengthwise and 3.44 in shear, from a bulk modulus of 134 GPa, a shear modulus of 84.1 GPa and a density of 7.11 g/cm³. Its acoustic impedance is 41.9 MRayl.", "The three waves' speeds in km/s are 5.65, 3.66 and 3.66 along a. Over all directions they range from 3.12 to 6.07.", "Debye temperature: 464 K, from a mean speed of 3.81 km/s, which is over the single crystal's directions and weights the slowest waves most.", "Cahill's model gives 1.03 W/(m K) at 300 K for the conductivity that its lattice would have as a glass, which is roughly the least that it could have.", "In PBE+D3 it is a metal, whose electrons carry and scatter heat, so Slack's estimate is left out."]}, "run_times": {"this_calculation": ["PBE+D3 relaxation in a fixed cell for the elastic constants, 2 runs (18 atoms, 10×10×10 k-mesh): 44 s (5 steps) and 58 s (6 steps) on 16 vCPUs (AMD EPYC)."]}}